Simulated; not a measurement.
{"formula": "CaO2", "space_group": "Immm", "property": "quasiparticle band gap", "method": {"name": "G₀W₀ from r²SCAN, without phonons or spin–orbit coupling", "program": "dft", "known_error": "In our tests on 25 oxides such as SnO₂, CaO and LaAlO₃, G₀W₀ from r²SCAN missed 12 measured band gaps by 0.4 eV on average, either way, and lay 0.3 above 13 edges of absorption."}, "notes": ["Excitons absorb light below this gap: by some tens of meV in a covalent semiconductor, by up to several tenths of an eV in an oxide, and by 1 to 4 eV where molecular ions or separate groups, such as NO₂⁻ or VO₄³⁻, hold them.", "The DFT code gives the quasiparticle levels, and our own scripts extrapolate them in plane waves and k-points and interpolate them onto a denser mesh of k-points.", "Coordinates of k are in the reciprocal axes of the conventional cell."], "caution": "Some of these results are doubtful; see the notes after them.", "values": {"band_gap_eV": 5.51, "gap_type": "indirect", "valence_top_at": "zone-boundary point k = (0.5, 0, 0.5)", "conduction_bottom_at": "near k = (0, 0.51, 0)", "least_direct_gap_eV": 6.07, "least_direct_gap_at": "near k = (0, 0.53, 0)", "numerical_error_eV": 0.06, "quasiparticle_weight_at_valence_top": 0.79, "quasiparticle_weight_at_conduction_bottom": 0.82, "gap_between_the_same_states_in_r²SCAN_eV": 2.57, "gap_between_the_same_states_with_bare_exchange_eV": 13.8}, "structure": {"cell": {"a": 3.995, "b": 4.177, "c": 4.564}, "sites": [["Ca", "2a", 0, 0, 0], ["O", "4h", 0, 0.1785, 0.5]], "relaxed_in": "r²SCAN", "starting_structure": "a calculated one from the Alexandria database"}, "ground_state": {"method": "r²SCAN", "program": "dft", "energy_above_hull_meV_per_atom": 21, "band_gap_eV": 2.57, "magnetic_order": "none"}, "notes_on_the_results": {"notes": ["On 128 k-points, with the screening and the empty bands cut off at 100 eV, G₀W₀'s gap is an unconverged 5.17 eV. Extrapolating the mesh, from 64 and 128 points, changes that by 0.00 eV. Extrapolating the basis, by runs with harder PAW files and cutoffs of up to 600 eV on a coarser mesh, changes it by +0.35 eV. An edge lies between the mesh's points, where the correction is interpolated. The numerical error is about ±0.06 eV, mostly from the basis.", "G₀W₀ more than doubles r²SCAN's gap, so it depends more than usual on that start. In our tests on 14 such crystals, a start from HSE06 gave 0.1 to 1.3 eV more, with a median of 0.45.", "The remaining notes are on the crystal's structure and ground state.", "The crystal lies 21 meV per atom above another structure of this formula, one from OQMD in space group C2/c."]}, "run_times": {"this_property": ["G₀W₀@r²SCAN quasiparticle energies with their ground state, 6 runs (3 atoms): from 4 s (16 k-points, 97 bands, 100 eV screening cutoff) to 76 s (16 k-points, 1,282 bands, 600 eV screening cutoff) on 4 vCPUs (Intel Xeon), summing to 2.0 min.", "r²SCAN single point with band energies (3 atoms, 6×6×6 k-mesh, bands at 30 k-points): 6 s on 4 vCPUs (Intel Xeon).", "Together these used 8.3 vCPU-minutes."]}}